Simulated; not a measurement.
{"formula": "C18H16S2", "space_group": "P-1", "property": "orbital make-up of the electronic states", "method": {"name": "r²SCAN+rVV10, with Löwdin's projections of the states", "program": "our DFT code", "known_error": "In our tests on 61 crystals, our DFT code and VASP agreed within 0.05 eV on a centre and 1 point on a share nine times in ten, but another choice of orbitals often changes a share by 10 to 60% of itself, and typically moves a centre by 0.1 eV, or by 0.3 for an early metal's d and 0.7 for a metal's p."}, "notes": ["Our DFT code projects the states on free atoms' orbitals, made orthogonal by Löwdin's method, and our own script averages over energy, so counts and shares are approximate.", "A shell's centre is the mean energy of the middle 80% of its filled states, over all its element's atoms, and its marks are the means around their 10% and 90% points. Its count includes its share of the bonds, so a formally empty shell has one too.", "Energies are from the valence-band top, and states are counted down to −12 eV, or −17 for C 2p and S 3p. A shell may have gaps between its marks, so its centre is a mean and needn't be a level. Weight in a distant band can pull a mark far out, and the centre too.", "The shares of the highest filled and the lowest empty state are means over any states that are degenerate with them. Those within 0.3 eV can differ, since a flatter band nearby can outweigh that state.", "The rest of the states lies in shells that aren't named, such as most elements' outer s, or in no orbital, as between the atoms."], "caution": "The crystal's structure or ground state is in some doubt; see the notes after the results.", "values": {"filled_shells": {"C 2p": {"electrons_per_atom": 3.1, "centre_eV": -6.68, "lower_mark_eV": null, "upper_mark_eV": -2.9}, "H 1s": {"electrons_per_atom": 0.6, "centre_eV": -6.52, "lower_mark_eV": -9.5, "upper_mark_eV": -4.5}, "S 3p": {"electrons_per_atom": 4.0, "centre_eV": -4.86, "lower_mark_eV": -9.6, "upper_mark_eV": -1.3}}, "shares_within_0.3_eV_of_the_valence_band_top_percent": {"C 2p": 65, "S 3p": 30, "H 1s": 3, "the rest": 2}, "shares_within_0.3_eV_of_the_conduction_band_bottom_percent": {"C 2p": 83, "S 3p": 7, "H 1s": 2, "the rest": 7}, "shares_of_the_highest_filled_state_percent": {"C 2p": 69, "S 3p": 27, "H 1s": 2, "the rest": 2}, "shares_of_the_lowest_empty_state_percent": {"C 2p": 89, "H 1s": 2, "S 3p": 1, "the rest": 8}}, "structure": {"cell": {"a": 3.895, "b": 9.124, "c": 9.782, "alpha": 106, "beta": 89.51, "gamma": 96.9}, "sites": [["C", "2i", 0.0416, 0.1035, 0.1943], ["C", "2i", 0.0558, 0.9858, 0.0647], ["C", "2i", 0.0714, 0.7567, 0.8016], ["C", "2i", 0.0725, 0.6328, 0.6645], ["C", "2i", 0.1793, 0.8424, 0.0589], ["C", "2i", 0.1827, 0.7336, 0.9283], ["C", "2i", 0.2945, 0.9036, 0.3167], ["C", "2i", 0.2974, 0.8066, 0.1856], ["C", "2i", 0.4239, 0.6543, 0.1709], ["H", "2i", 0.1882, 0.4023, 0.3834], ["H", "2i", 0.1692, 0.5316, 0.681], ["H", "2i", 0.2338, 0.6721, 0.586], ["H", "2i", 0.2223, 0.5582, 0.1274], ["H", "2i", 0.2799, 0.6258, 0.9225], ["H", "2i", 0.3791, 0.8728, 0.4093], ["H", "2i", 0.3581, 0.3611, 0.9008], ["H", "2i", 0.5087, 0.6466, 0.2744], ["S", "2i", 0.1602, 0.0832, 0.36]], "relaxed_in": "r²SCAN+rVV10", "starting_structure": "a measured one from the Crystallography Open Database"}, "ground_state": {"method": "r²SCAN+rVV10", "program": "our DFT code", "energy_above_hull_meV_per_atom": 124, "magnetic_order": "none"}, "notes_on_the_results": {"notes": ["Part of C 2p lies far down, among the s bands, which pull its lower mark down to −12.4 eV, so that isn't given as a value.", "The remaining notes are on the crystal's structure and ground state.", "In our tests on crystals of molecules, so narrow a gap in r²SCAN+rVV10 was typically 25 to 40% narrower than HSE06's, which may itself be too narrow."]}, "run_times": {"this_property": ["Our DFT code, r²SCAN+rVV10 single point with density of states (36 atoms, 63 k-points, 588-point k-mesh for the density of states): 68 s on 16 vCPUs (Intel Xeon)."]}}